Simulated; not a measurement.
{"formula": "CaLaCu4", "space_group": "Immm", "property": "Bader charges", "method": {"name": "r²SCAN, with Bader's analysis of the density", "program": "our DFT code", "known_error": "In our tests on over 100 crystals, our DFT code's and VASP's mean charges of an element differed by 0.01 e in the median, and by about 0.3 e at most, in perchlorates, where our DFT code's match a calculation with all the electrons."}, "notes": ["A Bader charge is not an oxidation state: in a salt it's usually smaller, and in an alloy it also counts how the atoms share the space.", "Our own script averages the atoms' charges, and gives any maximum of the density on a bond between two like atoms of a non-metal or metalloid to those atoms.", "Electrons between the atoms, as in an electride, count as an atom's unless the density has a maximum there."], "structure": {"cell": {"a": 4.227, "b": 7.296, "c": 7.801}, "sites": [["Ca", "2a", 0, 0, 0], ["La", "2c", 0.5, 0.5, 0], ["Cu", "8l", 0, 0.3332, 0.249]], "relaxed_in": "r²SCAN", "starting_structure": "a calculated one from the Alexandria database"}, "values": {"mean_charges_e": {"Ca": 1.39, "La": 1.42, "Cu": -0.7}, "mean_basin_volumes_Å3": {"Ca": 14.2, "La": 22.8, "Cu": 20.8}}, "ground_state": {"method": "r²SCAN", "program": "our DFT code", "energy_above_hull_meV_per_atom": 16, "magnetic_order": "none"}, "run_times": {"this_property": ["Our DFT code, r²SCAN single point with Bader charges (6 atoms, 768 k-points): 25 s on 4 vCPUs (AMD EPYC)."]}}